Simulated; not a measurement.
{"formula": "CaV2O6", "space_group": "C2/c", "property": "elastic stiffness", "method": {"name": "r²SCAN, from the stresses under strains of about 1% with the atoms relaxed, at 0 K", "program": "dft", "known_error": "In our tests of r²SCAN on semiconductors and insulators without moments, the bulk modulus was typically 6% from the measured one (167 crystals), and the shear modulus 4%, mostly too high (57)."}, "notes": ["The constants are the independent ones, in Voigt's notation, with x along a and y in the plane of a and b.", "The first three moduli are a polycrystal's, as Hill's means of Reuss's and Voigt's bounds, and they give the sound speeds and the Debye temperature. The hydrostatic bulk modulus is a single crystal's, in the limit of zero pressure. The minimum conductivity is Cahill's estimate of what vibrations alone would carry in the same solid fully disordered, at high temperature, and isn't the crystal's.", "An elastically stable crystal can still have unstable vibrations.", "The remaining notes are on the crystal's structure and ground state.", "In our tests on thirteen oxides of pentavalent V, the gap in r²SCAN was from 13% narrower than the measured one to 30% wider, and more often wider."], "caution": "Some of these results are doubtful; see the notes after them.", "structure": {"cell": {"a": 10.572, "b": 9.799, "c": 5.902, "beta": 109.81}, "sites": [["Ca", "4e", 0, 0.1074, 0.25], ["V", "8f", 0.2011, 0.4204, 0.2384], ["O", "8f", 0.1311, 0.0672, 0.6533], ["O", "8f", 0.1397, 0.4968, 0.4537], ["O", "8f", 0.1551, 0.2601, 0.2099]], "relaxed_in": "r²SCAN", "starting_structure": "a calculated one from the Alexandria database"}, "values": {"bulk_modulus_GPa": 38.2, "shear_modulus_GPa": 18.9, "young_modulus_GPa": 48.6, "poisson_ratio": 0.29, "elastically_stable": true, "elastic_constants_GPa": {"C11": 69.8, "C12": 37.5, "C13": 21.3, "C22": 50.7, "C23": 15.5, "C33": 84.6, "C44": 9.0, "C55": 18.3, "C66": 39.9, "C15": -7.0, "C25": -3.0, "C35": -1.3, "C46": -3.4}, "density_g_per_cm3": 2.75, "hydrostatic_bulk_modulus_GPa": 37.1, "bulk_modulus_bounds_GPa": [37.1, 39.3], "shear_modulus_bounds_GPa": [15.6, 22.2], "universal_anisotropy_index": 2.2, "bulk_over_shear_modulus": 2.03, "young_moduli_along_x_y_z_GPa": [39.6, 30.3, 77.5], "linear_compressibilities_along_x_y_z_per_TPa": [4.83, 14.0, 8.12], "longitudinal_sound_speed_km_per_s": 4.8, "transverse_sound_speed_km_per_s": 2.62, "mean_sound_speed_km_per_s": 2.92, "debye_temperature_K": 345, "minimum_lattice_thermal_conductivity_W_per_m_K": 0.88}, "measured": ["Measured on CaV2O6 (C2/m): bulk modulus 49.1 GPa (powder, high-pressure synchrotron X-ray diffraction)."], "ground_state": {"method": "r²SCAN", "program": "dft", "energy_above_hull_meV_per_atom": 7, "magnetic_order": "none"}, "notes_on_the_results": {"notes": ["The crystal is so anisotropic that its polycrystal's shear modulus, and what follows from that, is only a rough guide.", "The remaining notes are on the crystal's structure and ground state.", "The crystal lies 7 meV per atom above another structure of this formula, one from the Materials Project in space group C2/m."]}, "run_times": {"this_property": ["r²SCAN relaxation in a fixed cell for the elastic constants, 9 runs (18 atoms, 75 k-points): from 8 s (2 steps) to 25 s (6 steps) on 16 vCPUs (AMD EPYC), summing to 2.5 min."]}}